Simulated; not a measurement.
{"formula": "Al3BC3", "space_group": "P6_3cm", "property": "point defect", "of": {"defect": "C vacancy", "site": ["C", "6c", 0.3331, 0, 0.0169]}, "method": {"name": "r²SCAN supercell at one k-point, searched from several starting structures in PBEsol, corrected for its size, and set against HSE06's band edges", "program": "VASP 6.6.1, with our DFT code for the band edges and the permittivity, and pydefect 0.10.1 for the correction", "known_error": "Seven anion vacancies' levels were 0.6 eV from measured ones on average; formation energies were 0.5 eV off for Schottky and Frenkel pairs, nearly all in halides, and a like calculation of neutral oxygen vacancies was 0.8 eV off."}, "notes": ["The remaining notes are on the crystal's structure and ground state.", "The gap in r²SCAN is typically 20 to 30% too narrow, by our tests."], "caution": "Some of these results are doubtful; see the notes after them.", "values": {"host_band_gap_eV": 2.58, "stable_charges": [2, 1, 0, -1], "further_charges_may_be_stable": true, "transition_levels": [{"charges": "+2/+1", "above_valence_band_eV": 1.3, "below_conduction_band_eV": 1.28}, {"charges": "+1/0", "above_valence_band_eV": 1.8, "below_conduction_band_eV": 0.77}, {"charges": "0/-1", "above_valence_band_eV": 2.47, "below_conduction_band_eV": 0.1}], "formation_energy_with_fermi_level_at_valence_band_top_eV": {"+2": 0.39, "+1": 1.69, "0": 3.49, "-1": 5.96, "-2": 9.03}, "formation_energy_with_fermi_level_in_mid_gap_eV": 2.96, "growth_for_these_energies": {"favours_the_defect": "most", "chemical_potentials_from_elements_at_0_K_eV": {"C": -0.27}, "in_equilibrium_with": ["solid Al₃BC from our own calculations"]}, "opposite_growth": {"chemical_potentials_from_elements_at_0_K_eV": {"C": 0.0}, "in_equilibrium_with": ["elemental C"], "adds_to_formation_energy_eV": 0.27}, "unpaired_electrons": {"+2": 0, "+1": 1, "0": 0, "-1": 1}, "capture_of_a_carrier": {"charge_before": 1, "captures": "hole", "zero_phonon_line_eV": 1.3, "relaxation_energy_eV": 0.31, "mean_phonon_energy_meV": 78, "huang_rhys_factor": 4.0, "classical_barrier_to_nonradiative_capture_eV": 0.8, "emission_peak_if_radiative_eV": 0.99, "emission_width_at_300_K_eV": 0.38}}, "structure": {"cell": {"a": 5.901, "c": 15.854}, "sites": [["Al", "2a", 0, 0, 0], ["Al", "4b", "1/3", "2/3", 0.0288], ["Al", "6c", 0.3201, 0, 0.1442], ["Al", "6c", 0.3474, 0, 0.8894], ["B", "2a", 0, 0, 0.2767], ["B", "4b", "1/3", "2/3", 0.2608], ["C", "2a", 0, 0, 0.186], ["C", "2a", 0, 0, 0.3665], ["C", "4b", "1/3", "2/3", 0.1702], ["C", "4b", "1/3", "2/3", 0.3512], ["C", "6c", 0.3331, 0, 0.0169]], "relaxed_in": "r²SCAN", "starting_structure": "a calculated one from the Alexandria database"}, "ground_state": {"method": "r²SCAN", "program": "our DFT code", "energy_above_hull_meV_per_atom": 0, "magnetic_order": "none"}, "notes_on_the_results": {"notes": ["Charges from +4 to −2 were calculated, in a supercell of 126 atoms whose images lie 10.2 Å apart. There, at one mean-value k-point, away from Γ, VASP relaxed 16 defect structures with PBEsol, and then, with r²SCAN, the best at each charge that the defect held. A relaxation stops, often at its first step in the second functional, once it is predicted to gain under 4 meV more in the first or 8 meV in the second, and that gain is counted. One that runs out of steps may have up to 50 meV left. The size correction (after Kumagai and Oba) uses a static permittivity of 8.8 to 16.7 by axis. Of three sites it is on the one that is lowest at a charge of +4, by 0.24 and 0.65 eV in PBEsol. Its other charges were started only there, and on another site its levels may differ. Of the five sites that C has, only three were calculated.", "Aligned by the mean electrostatic potential, HSE06's valence-band top lies 0.43 eV below r²SCAN's, and its conduction-band bottom 0.04 eV above r²SCAN's, whose gap is 2.10 eV with the supercell's settings. Unless it is said below, a deep level stays put while those edges move, so its depth changes by that edge's shift.", "At a charge of +2, its 5 nearest Al (at first 1.98 to 2.02 Å away) move about 0.15 Å outwards. At a charge of +1, with one unpaired electron and 37% of the atoms' spin on two Al, its 5 nearest Al (at first 1.98 to 2.02 Å away) move about 0.1 Å outwards. At a charge of 0, its 5 nearest Al (at first 1.98 to 2.02 Å away) move by up to 0.3 Å outwards and 0.1 Å inwards. At a charge of −1, with one unpaired electron and 40% of the atoms' spin on two Al, its 5 nearest Al (at first 1.98 to 2.02 Å away) move by up to 0.1 Å outwards and 0.2 Å inwards.", "At a charge of +1 the defect can capture a hole from the valence-band top, which frees 1.30 eV. The atoms then move, by 1.1 amu^½ Å in mass-weighted distance, and give 0.31 eV to phonons, so the emission peaks at 0.99 eV. Of that relaxation, 0.09 eV is the correction for the cell's size, mostly for the ions' polarisation beyond it. The motion and its forces are only those within the cell. By the forces that set off that motion, the phonons' mean energy is 78 meV, and so the Huang–Rhys factor is 4.0. That makes the band 0.36 eV wide at half its height in the cold, and 0.38 eV at 300 K. The two states' parabolas cross 0.80 eV up, which is the classical barrier to capture without light. Any error in HSE06's gap passes into these energies. Stiff modes rule the phonons' mean energy, so the Huang–Rhys factor is a lower bound. In our tests in GaN, this method's emission peaks were 0.15 to 0.9 eV too low.", "A separate search, for the crystal's doping limits, found this defect lower, with a formation energy at the valence-band top of 5.04 eV at a charge of −1 and 7.19 eV at −2, though perhaps on another site. So a stable charge or a level may be missing or wrong here.", "The level (0/−1) lies so near the conduction-band bottom that the charge −1 may not be stable. HSE06 often makes so wide a gap too narrow, by a few tenths of an eV or, in the widest, by over 2 eV, so levels may lie further from one edge or both than is given, and one just inside the true gap may be missed. The edges' error also passes into the formation energies of charged states, and of those with a shallow or localised carrier."]}, "run_times": {"this_property": ["Our DFT code, r²SCAN single point (42 atoms, 32 k-points): 20 s on 4 vCPUs (Intel Xeon).", "Our DFT code, HSE06 single point with band energies (42 atoms, 32 k-points, bands at 1 k-point): 2.8 min on 16 vCPUs (Intel Xeon).", "Our DFT code, r²SCAN single point with band energies (42 atoms, 50 k-points, bands at 4 k-points): 18 s on 16 vCPUs (Intel Xeon).", "Our DFT code, r²SCAN DFPT Γ-point phonons, permittivity and Born charges with their ground state (42 atoms, 50 k-points, further k-points of its own for the field's response): 4.0 min on 16 vCPUs (Intel Xeon).", "pydefect, finite-size charge corrections, 20 runs: 2 to 4 s each on 4 vCPUs, summing to 55 s.", "Its runs, timed or not, include those on the perfect crystal, and any on an element, but not those behind its hull of competing phases."]}}